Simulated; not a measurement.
{"material": "amorphous Si₈₂Zn₁₈ oxide", "nominal_atomic_percent": {"O": 64.54, "Si": 29.08, "Zn": 6.38}, "how_its_cells_were_made": "The learned potential PET-MAD-S 1.6 cooled 6 melts of about 100 atoms (starting temperature 4100 to 4400 K) at 91 to 98 K/ps, with its pressure corrected to DFT's, to 45% of their starting temperature, and then to 300 K in a few ps. VASP, in r²SCAN+rVV10 without spin, then relaxed each glass's atoms and volume at 0 K. Springs kept the hot anions from pairing. So fast a quench leaves more disorder than a real glass has, and the composition may really crystallise or unmix.", "cell": "Number 1 of 6. One cell's values scatter about the glass's.", "atoms_in_the_cell": {"O": 64, "Si": 29, "Zn": 6}, "structure": {"method": "A learned potential's quench, last relaxed in r²SCAN+rVV10 by our DFT code.", "cubic_cell_side_angstrom": 11.017, "positions_angstrom": {"O": [[1.12, 10.28, 7.74], [4.42, 10.23, 10.39], [7.05, 5.92, 10.54], [5.27, 7.4, 9.15], [5.13, 1.14, 4.01], [10.89, 5.95, 9.8], [9.2, 6.53, 7.13], [8.85, 9.22, 4.25], [0.7, 6.16, 5.64], [4.4, 10.8, 1.83], [4.29, 6.3, 6.77], [7.74, 0.46, 3.98], [0.53, 2.26, 0.88], [2.85, 1.26, 6.05], [2.69, 1.21, 8.54], [4.66, 9.56, 3.95], [0.08, 7.99, 8.26], [7.82, 2.0, 8.07], [6.59, 9.35, 0.39], [4.12, 7.68, 1.37], [2.65, 3.32, 4.49], [9.09, 1.91, 10.49], [9.31, 2.65, 6.02], [0.29, 1.65, 7.35], [2.55, 3.58, 10.82], [9.24, 5.17, 5.25], [2.89, 5.32, 2.5], [4.68, 4.74, 9.73], [2.05, 8.28, 6.49], [7.27, 6.67, 4.86], [2.64, 0.56, 3.67], [7.47, 5.13, 2.79], [10.91, 4.6, 7.43], [0.28, 8.41, 4.54], [6.93, 2.64, 2.87], [9.4, 7.04, 3.11], [3.0, 2.76, 2.14], [0.36, 0.79, 9.78], [4.92, 0.27, 7.24], [6.84, 6.73, 7.28], [0.54, 1.74, 4.78], [2.82, 1.11, 0.2], [2.82, 6.15, 11.01], [7.02, 7.64, 2.33], [7.43, 4.41, 6.84], [6.95, 3.41, 10.0], [7.23, 10.21, 6.21], [2.57, 8.5, 9.1], [5.16, 8.7, 6.78], [6.77, 2.27, 5.6], [2.75, 7.3, 4.27], [4.96, 4.18, 3.53], [1.47, 7.4, 1.84], [2.13, 9.77, 0.94], [0.05, 3.4, 9.65], [9.7, 0.11, 5.81], [6.51, 9.82, 8.73], [5.65, 4.26, 1.09], [6.68, 0.82, 10.27], [8.94, 7.74, 9.97], [0.23, 8.45, 10.8], [10.69, 9.25, 2.19], [2.14, 4.95, 8.76], [4.51, 2.84, 7.48]], "Si": [[7.82, 6.63, 3.32], [6.1, 4.63, 10.59], [5.32, 7.23, 7.59], [7.84, 2.85, 6.67], [2.16, 2.42, 0.81], [0.87, 8.76, 1.2], [2.88, 6.65, 1.59], [3.39, 10.7, 0.56], [6.28, 4.09, 2.57], [6.66, 1.65, 4.12], [3.38, 3.95, 3.18], [8.39, 10.5, 5.1], [4.16, 11.02, 3.45], [10.53, 7.54, 9.7], [10.47, 1.53, 5.99], [10.08, 8.48, 3.5], [0.5, 4.74, 8.91], [3.1, 4.86, 10.08], [1.52, 8.74, 7.98], [7.66, 2.0, 9.7], [6.1, 10.32, 10.23], [2.15, 1.75, 4.71], [5.98, 10.09, 7.22], [3.79, 1.44, 7.35], [10.71, 2.08, 10.48], [1.45, 7.5, 5.17], [7.93, 5.88, 6.16], [1.15, 0.72, 8.36], [10.36, 5.62, 6.31]], "Zn": [[4.26, 4.54, 7.12], [7.54, 7.66, 0.41], [3.89, 7.96, 10.3], [7.85, 6.63, 8.89], [4.03, 8.26, 5.23], [5.49, 8.81, 2.19]]}}, "density": {"method": "The volume that VASP's r²SCAN+rVV10 gave after the learned potential's quench.", "known_error": "It was 4% from the measured density (root mean square) in 45 oxide glasses and dense films.", "g_per_cm3": 2.77}, "thermal_conductivity": {"method": "Calculated by the harmonic theory of Allen and Feldman, in r²SCAN+rVV10 without spin, by our plane-wave PAW DFT code. That relaxed the cell's atoms again at its volume, to 0.003 eV/Å, and found its force constants by perturbation theory, at 500 eV and Γ. They were interpolated to 4×4×4 wavevectors, with the long-ranged forces of the Born charges. A mode's diffusivity sums its couplings to the others by the heat flux, and we gave that sum's delta function a Gaussian's standard deviation of 1.5 meV, which is four spacings of the lower half of the modes. The modes have Bose–Einstein statistics, and the structure is frozen at every temperature. Anharmonicity, the long free paths of sound waves, any electrons' heat and a film's interfaces are left out.", "known_error": "It usually reads low, and it failed its check on films. For about 55 bulk oxide glasses at room temperature, it gave a median 0.8 of the measured value, and 0.65 to 1.1 for eight in ten. About a quarter of those were measured as diffusivities, which we multiplied by our own heat capacities. For 19 oxide and nitride films the median was 0.8 too, but that range was 0.5 to 1.6, and it predicted the changes between one laboratory's films no better than assuming none. In–Zn and In–Ga–Zn oxides read 0.45 to 0.75, and no oxide of Hf or Zr could be checked. Other temperatures are nearly unchecked, and the cold values can be much lower still, as Si₃N₄'s was at 100 K.", "at_300_k_w_per_m_k": 1.01, "along_x_y_and_z_at_300_k_w_per_m_k": [1.07, 1.06, 0.901], "by_temperature_w_per_m_k": {"100 K": 0.512, "150 K": 0.706, "200 K": 0.839, "250 K": 0.936, "300 K": 1.01, "400 K": 1.11, "500 K": 1.17, "600 K": 1.22}}, "dielectric_response": {"method": "Perturbation theory in r²SCAN+rVV10 by our DFT code, on a shifted 2×2×2 mesh, with the ions' part from the harmonic modes at Γ. One soft mode can dominate that part in a cell.", "known_error": "These weren't themselves checked against measurements. In 356 oxide cells both constants were a median 2% above those of a method in VASP, whose static constant erred by about 25% against measured oxides. That one was 1.6 to 1.8 times too high for five of nine films with much La or Zr, and only 0.4 to 0.6 of the four highest measured constants, those of Nb₂O₅, SrTa₂O₆, LaLuO₃ and a bismuth borate.", "electronic_dielectric_constant": 2.41, "static_dielectric_constant": 6.52, "mean_born_charges_e": {"O": -1.68, "Si": 3.29, "Zn": 2.01}}, "run_times": ["r²SCAN+rVV10 relaxation, perturbation theory with a field and Allen–Feldman sums in our DFT code (99 atoms): 394 s on 16 vCPUs (AMD EPYC)."]}